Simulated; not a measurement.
{"formula": "FePt2Cu", "space_group": "P4/mmm", "property": "surface energy and work function", "of": {"face": "(1 0 0)", "terminations": ["PtCu, with FePt at 1.97 Å beneath it as cut", "FePt, with PtCu at 1.97 Å beneath it as cut"]}, "method": {"name": "r²SCAN on a slab", "program": "dft", "known_error": "In our r²SCAN tests on four faces of Fe and Ni, work functions were 0.25 to 1.0 eV too low, and Fe's mean surface energy matched measurement; other magnets' are untested."}, "notes": ["Those differ slightly, which adds to the error of any difference between the runs, and can by itself fail a check.", "The slab was started in the crystal's magnetic order, and no other was tried at the face.", "The surface stress is rough: in our test on one face of a metal, it went from 0.8 to 1.9 N/m with the mesh and the thickness.", "The moments are sizes, for each element's outermost atoms, however deep those lie. Each is within a sphere whose radius is about 0.4 of its atom's shortest bond, so a change in that bond at the face changes the value by that alone.", "The cut breaks 14.4 Fe–Cu (2.78 Å), 14.4 Fe–Pt (2.64 Å), 14.4 Pt–Cu (2.64 Å) and 14.4 Pt–Pt (2.78 Å) bonds per nm², for the two new faces together.", "The slab's two sides differ, so its energy and stress are their means, and any pair of numbers is in the order of the terminations.", "The slab is bare and stoichiometric. A learned potential (PET-OMat) chose its cut and starting positions, from which r²SCAN relaxed it, with its middle held. A reconstruction may have been missed, and no other thickness was tried.", "The values leave out spin–orbit coupling.", "The remaining notes are on the crystal's structure and ground state.", "r²SCAN puts the magnetic metals Cr, Fe and Co too low in energy beside many of their compounds, so one that has been made can seem unstable, most of all where that element is among its competing phases.", "r²SCAN can give a metal moments that are too large, or that the real one lacks, and can choose the wrong order."], "caution": "The crystal's structure or ground state is in some doubt; see the notes after the results.", "structure": {"cell": {"a": 3.936, "c": 3.533}, "sites": [["Fe", "1a", 0, 0, 0], ["Pt", "2e", 0, 0.5, 0.5], ["Cu", "1c", 0.5, 0.5, 0]], "relaxed_in": "r²SCAN", "starting_structure": "a calculated one from the Materials Project", "slab": {"atoms": 24, "thickness_A": 11.8, "surface_cell": {"a": 3.53, "b": 7.87, "gamma": 90.0}}}, "values": {"mean_surface_energy_J_per_m2": 2.15, "work_function_eV": [4.86, 5.0], "mean_tensile_surface_stress_averaged_over_directions_N_per_m": 2.5, "outer_atoms_move_out_from_slab_middle_A": [{"Pt": -0.08, "Cu": -0.01}, {"Fe": 0.01, "Pt": -0.05}], "moment_within_spheres_of_topmost_atoms_μB": [{"Fe": 3.48}, {"Fe": 3.53}], "their_moment_within_spheres_in_the_crystal_μB": [{"Fe": 3.5}, {"Fe": 3.5}]}, "ground_state": {"method": "r²SCAN", "program": "dft", "energy_above_hull_meV_per_atom": 21, "magnetic_order": "antiferromagnetic"}, "notes_on_the_results": {"notes": ["The remaining notes are on the crystal's structure and ground state.", "The crystal lies 21 meV per atom above another structure of this formula, one from OQMD in space group I4/mmm."]}, "run_times": {"this_property": ["The learned potential PET-OMat, first guess at the structure, which DFT may not use (8 atoms): 10 s on 4 vCPUs (AMD EPYC).", "The learned potential PET-OMat, screening and relaxations of candidate slabs, 3 runs (at most 96 atoms): from 19 s (1 face) to 1.8 min (13 faces) on 16 vCPUs, summing to 2.5 min.", "r²SCAN relaxation in a fixed cell, 3 runs (spin-polarised, cell with vacuum, 4 steps): from 59 s (24 atoms, 49 k-points) to 77 s (40 atoms, 35 k-points) on 16 vCPUs (AMD EPYC), summing to 3.3 min.", "r²SCAN single point, 6 runs (spin-polarised): from 20 s (8 atoms, 1,900 k-points) to 5.3 min (40 atoms, 70 k-points, cell with vacuum) on 16 vCPUs (AMD EPYC), summing to 10 min.", "r²SCAN relaxation in a fixed cell, with its SCF unconverged (24 atoms, 49 k-points, spin-polarised, cell with vacuum): 9.6 min on 16 vCPUs (AMD EPYC).", "r²SCAN relaxation in a fixed cell (24 atoms, 49 k-points, spin-polarised, cell with vacuum, 3 steps): 21 min on 16 vCPUs (AMD EPYC).", "r²SCAN single point (24 atoms, 100 k-points, spin-polarised, cell with vacuum): 5.4 min on 16 vCPUs (AMD EPYC).", "Together these used 14 vCPU-hours.", "These runs were for 4 cuts of its faces together."]}}